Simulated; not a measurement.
{"formula": "PoI2Br6", "space_group": "C2/c", "property": "relaxed structure and formation energy", "method": {"name": "r²SCAN+rVV10", "program": "our DFT code", "known_error": "On crystals of molecules or chains in our tests, it missed measured formation enthalpies by 0.07 eV per atom and volumes by 3% on average."}, "notes": ["A learned potential took the relaxation's first steps, and DFT finished it. No distortion of lower symmetry was looked for, except any that an order of spins or orbitals brings, so the crystal may be unstable against one.", "The values with spin–orbit coupling rest on a further run, with no atom moved. All the others leave it out. In our tests on six compounds, our DFT code and VASP differed by 0.01 eV per atom on average in the coupling's effect on the formation energy.", "The hull is built from a list of measured and predicted phases of these elements, in the same method. Most of those were relaxed by a learned potential and then loosely by DFT, which in a few left the potential's cell as it was.", "Without spin–orbit coupling, which lowers free atoms of Tl, Pb, Bi and Po, the cohesive energy is too high.", "The density takes Po's mass number as 209.", "A label such as Br1 counts that element's sites, in the structure's order.", "Our list of phases has no other structure of this formula, so none was compared.", "Nearly all the compounds of Po from which the hull is built are copies of like elements' compounds, so a missing competing phase is likelier than usual.", "Polonium has no stable isotope, so this crystal is radioactive.", "Its two gaps alone don't show whether spin–orbit coupling has inverted the bands.", "Without spin–orbit coupling, the gap in r²SCAN+rVV10 of a compound of Pb, Bi or Po can be far wider than the real one, as it is in PbTe and Bi₂Te₃.", "With spin–orbit coupling a gap in r²SCAN+rVV10 is usually too narrow, unless the bands are inverted, so it needn't be nearer the real one than the gap without."], "values": {"formation_energy_eV_per_atom": -0.284, "energy_above_hull_meV_per_atom": 33, "cohesive_energy_eV_per_atom": 1.87, "band_gap_eV": 1.61, "gap_is_direct": false, "least_direct_gap_eV": 1.63, "density_g_per_cm3": 4.55, "volume_Å3_per_atom": 38.17, "magnetic_order": "none", "formation_energy_with_spin_orbit_eV_per_atom": -0.242, "band_gap_with_spin_orbit_eV": 0.68, "least_direct_gap_with_spin_orbit_eV": 0.74, "dimensions_of_bonding": 1, "is_polar": false, "nearest_neighbours_Å": {"Po–Br": 2.61, "I–Br": 2.7}, "neighbours": {"Po": "6 Br (2 at 2.61, 2 at 2.81 and 2 at 3.03 Å) [PoBr₆ octahedron, uneven bonds, angles 80 to 95°]", "I": "2 Br at 2.70 and 2.72 Å (178° apart)", "Br1": "2 Po at 2.81 and 3.03 Å (100° apart)", "Br2": "1 Po at 2.61 Å", "Br3": "2 I at 2.70 and 2.72 Å (90° apart)"}, "lowest_mixture_of_other_formulas": [{"formula": "PoBr4", "space_group": "Pnnm", "share_of_atoms": 0.556, "formation_energy_eV_per_atom": -0.515, "structure_is_by_analogy": true}, {"formula": "IBr", "space_group": "Cmcm", "share_of_atoms": 0.444, "formation_energy_eV_per_atom": -0.07, "structure_is_from": "the Materials Project"}], "energy_above_that_mixture_meV_per_atom": 33}, "structure": {"cell": {"a": 13.975, "b": 12.98, "c": 7.656, "beta": 98.29}, "sites": [["Po", "4e", 0, 0.0898, 0.25], ["I", "8f", 0.1361, 0.4996, 0.6566], ["Br", "8f", 0.1111, 0.0763, 0.9722], ["Br", "8f", 0.12, 0.2258, 0.4097], ["Br", "8f", 0.132, 0.3524, 0.9037]], "relaxed_in": "r²SCAN+rVV10", "before_relaxation": {"source": "a guess, made by putting other elements into another crystal's structure, with its cell estimated from like compounds, by learned potentials and a fit to DFT's volumes", "space_group": "C2/c", "cell": {"a": 14.91, "b": 13.258, "c": 7.817, "beta": 98.59}, "sites": [["Po", "4e", 0, 0.0892, 0.25], ["I", "8f", 0.1353, 0.4988, 0.6559], ["Br", "8f", 0.1063, 0.0741, 0.9807], ["Br", "8f", 0.1109, 0.2229, 0.4085], ["Br", "8f", 0.1311, 0.3569, 0.9022]]}}, "notes_on_the_results": {"notes": ["Through its 6 Br, Po shares edges with 2 Po. That count leaves out I.", "The strongest bonds, judged by their lengths, form chains, and the shortest contact between those is Br–Br at 3.64 Å.", "The formation energy is relative to simple cubic Po, solid I₂ and solid Br₂.", "The relaxed crystal is itself among the listed phases, one built by analogy with a form of CeI₂Br₆.", "No moments survive from a start with parallel spins.", "The band gap is indirect, from Γ to the zone-boundary point k = (0.5, 0.5, 0). The least direct gap lies at the zone-boundary point k = (0.5, 0.5, 0). Here k is in the reciprocal axes of the conventional cell."]}, "run_times": {"relaxation_and_ground_state": ["The learned potential PET-MAD, first guess at the structure, which DFT may not use (18 atoms): 13 s on 4 vCPUs (AMD EPYC).", "Our DFT code, r²SCAN+rVV10 single point (18 atoms, 18 k-points, spin-polarised): 59 s on 16 vCPUs (Intel Xeon).", "Our DFT code, r²SCAN+rVV10 single point (18 atoms, 8 k-points): 19 s on 4 vCPUs (AMD EPYC).", "Our DFT code, r²SCAN+rVV10 relaxation, 2 runs (18 atoms): 28 s (75 k-points, 2 steps) and 3.5 min (18 k-points, 21 steps) on 16 vCPUs.", "Our DFT code, r²SCAN+rVV10 single point with band energies, 3 runs (18 atoms, 18 k-points): from 12 s (bands at 15 k-points) to 29 s (bands at 42 k-points) on 16 vCPUs, summing to 59 s.", "Our DFT code, r²SCAN+rVV10+SOC single point with band energies, 2 runs (18 atoms, 8 k-points): 2.0 min (bands at 11 k-points) and 16 min (with a search for the band edges over many further k-points) on 16 vCPUs.", "Together these used 6.5 vCPU-hours."]}}